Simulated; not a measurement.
{"formula": "Fe4RuAl5", "space_group": "P4/mmm", "property": "orbital make-up of the electronic states", "method": {"name": "r²SCAN, with Löwdin's projections of the states", "program": "our DFT code", "known_error": "In our tests on 61 crystals, our DFT code and VASP agreed within 0.05 eV on a centre and 1 point on a share nine times in ten, but another choice of orbitals often changes a share by 10 to 60% of itself, and typically moves a centre by 0.1 eV, or by 0.3 for an early metal's d and 0.7 for a metal's p."}, "notes": ["Our DFT code projects the states on free atoms' orbitals, made orthogonal by Löwdin's method, and our own script averages over energy, so counts and shares are approximate.", "A shell's centre is the mean energy of the middle 80% of its filled states, over all its element's atoms, and its marks are the means around their 10% and 90% points. Its count includes its share of the bonds, so a formally empty shell has one too.", "Energies are from the Fermi level, and states are counted down to −12 eV, or −17 for Al 3p. A shell may have gaps between its marks, so its centre is a mean and needn't be a level. Weight in a distant band can pull a mark far out, and the centre too.", "Densities of states are of both spins, and are converged to about 5%, except beside narrow peaks and in dips. Those at the Fermi level are averaged over about 0.1 eV, so beside a steep edge they take in its tail.", "The rest of the states lies in shells that aren't named, such as most elements' outer s, or in no orbital, as between the atoms. Most metals' empty p shells aren't projected on, so their neighbours' counts and shares take in part of that weight.", "The remaining notes are on the crystal's structure and ground state.", "r²SCAN puts the magnetic metals Cr, Fe and Co too low in energy beside many of their compounds, so one that has been made can seem unstable, most of all where that element is among its competing phases.", "r²SCAN can give a metal moments that are too large, or that the real one lacks, and can choose the wrong order."], "caution": "The crystal's structure or ground state is in some doubt; see the notes after the results.", "values": {"filled_shells": {"Fe 3d": {"electrons_per_atom": 6.9, "centre_eV": -2.35, "lower_mark_eV": -4.3, "upper_mark_eV": -0.6}, "Ru 4d": {"electrons_per_atom": 7.7, "centre_eV": -2.41, "lower_mark_eV": -5.0, "upper_mark_eV": -0.7}, "Al 3p": {"electrons_per_atom": 2.3, "centre_eV": -4.03, "lower_mark_eV": -7.8, "upper_mark_eV": -1.1}}, "states_at_the_fermi_level_per_eV_per_atom": 0.35, "mean_states_per_eV_per_atom_in_ranges_from_the_fermi_level": {"−1.5 to 0 eV": 0.82, "−0.3 to 0 eV": 0.71, "0 to 0.3 eV": 0.25, "0 to 1.5 eV": 0.56}, "shares_at_the_fermi_level_percent": {"Fe 3d": 56, "Al 3p": 20, "Ru 4d": 12, "the rest": 12}, "states_at_the_fermi_level_per_eV_per_atom_of_its_element": {"Fe 3d": 0.49, "Ru 4d": 0.44, "Al 3p": 0.14}}, "structure": {"cell": {"a": 3.053, "c": 13.634}, "sites": [["Fe", "2g", 0, 0, 0.2114], ["Fe", "2g", 0, 0, 0.3956], ["Ru", "1a", 0, 0, 0], ["Al", "1d", 0.5, 0.5, 0.5], ["Al", "2h", 0.5, 0.5, 0.1016], ["Al", "2h", 0.5, 0.5, 0.3023]], "relaxed_in": "r²SCAN", "starting_structure": "a calculated one from the Alexandria database"}, "ground_state": {"method": "r²SCAN", "program": "our DFT code", "energy_above_hull_meV_per_atom": 80, "magnetic_order": "antiferromagnetic"}, "notes_on_the_results": {"notes": ["Within 1.5 eV of the Fermi level the density of states, per eV and atom and averaged over about 0.1 eV, is highest (1.13) at +0.90 eV. It stays above half of that from +0.58 to +1.13 eV. Within 1.5 eV of the Fermi level it is lowest (0.22) at +0.30 eV.", "The remaining notes are on the crystal's structure and ground state.", "The pattern of the opposed spins is in doubt, since the order that was lowest in rougher runs seems to lack a change of structure by which the ground state gained.", "In its magnetic order, a distortion strains the crystal by up to 2.7%, which is averaged out in the structure that is given."]}, "run_times": {"this_property": ["Our DFT code, r²SCAN single point with density of states (20 atoms, 198 k-points, 1,155-point k-mesh for the density of states, spin-polarised): 94 s on 16 vCPUs (AMD EPYC)."]}}